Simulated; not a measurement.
{"series": "Ni(tmeda)Cl2* + Al* → Ni(tmeda)Cl* + AlCl* (tmeda is tetramethylethylenediamine, C6H16N2) on NiAl(110)", "what_changes": "the layer that covers the face", "about": "These values are gathered from the members' own records, and the series may have further members that aren't given here. A pair of members is compared in the methods that have both. The methods disagree on it if two put it in opposite orders, each by more than any stated margin, and it's otherwise too close to tell if one is within that margin. Signs are counted likewise. A percentage is null where the mean size is within the margin. Agreement between methods doesn't show that they're right.", "quantities": [{"quantity": "the top above the reactants, in eV", "methods_and_checks": ["Plane-wave PAW DFT. rev-vdW-DF2 made the structures and vibrations, from starts that learned potentials proposed, and r²SCAN+rVV10, optB88-vdW and RPBE are single points on those structures. optB88-vdW is close kin to rev-vdW-DF2, so their agreement shows little. RPBE has no dispersion, so it binds large fragments too weakly, to the slab and to each other. A star marks what is adsorbed. Energies are electronic, with no zero-point energy unless they say so. PET-MAD ran with D3 dispersion. A covered cell keeps its whole layer, and no barrier to getting through that is counted. Against 15 barriers of small molecules on Ru, Rh, Ir and NiAl, derived from measurements (three are those of functionals that match molecular beams, one of them RPBE), the mean absolute error was 0.41 eV (46% of the mean size) in rev-vdW-DF2, 0.50 (55%) in r²SCAN+rVV10, 0.35 (39%) in optB88-vdW and 0.16 (18%) in RPBE. On average rev-vdW-DF2 put the 7 from the gas 0.56 eV (77%) too low, the 5 splittings on the surface 0.29 eV (31%) too low and the 3 recombinations 0.28 eV (22%) too high. In rev-vdW-DF2, 29 differences between them of over 0.2 eV (0.87 on average) were 58% off, and 86% had the right sign. So rev-vdW-DF2 missed our pass mark (0.2 eV and 25%, with differences under 50% off and 85% right in sign). RPBE met it. Trends between faces are barely tested. No measured case had a halogen, a precursor or a large ligand, or was on Mo or a silicide. That check is of clean faces. Among spectators only two values were checked, water's binding among O on Ru and CO's barrier to burning among O on Rh (with 0.44 of a layer, against the measured 0.5), and the mean absolute error was 0.18 eV (20% of the mean size) in rev-vdW-DF2, 0.33 (37%) in r²SCAN+rVV10, 0.18 (21%) in optB88-vdW and 0.27 (30%) in RPBE. These are too few for a pass."], "members": [{"member": "none", "rev-vdW-DF2": 0.13, "r²SCAN+rVV10": 0.27, "optB88-vdW": 0.1, "RPBE": 0.02}, {"member": "Al*, 20 in the cell, or 12.2 a nm²", "note": "Its own record lists doubts.", "r²SCAN+rVV10": 0.52, "optB88-vdW": 0.37, "RPBE": 0.45}]}]}